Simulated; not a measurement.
{"formula": "NaCoMnCl6", "space_group": "C2/c", "property": "orbital make-up of the electronic states", "method": {"name": "r²SCAN+U (U = 2.3 eV on Co and 1.7 eV on Mn), with Löwdin's projections of the states", "program": "our DFT code", "known_error": "In our tests on eleven compounds of Cr to Ni, VASP's U, which acts on other orbitals than our DFT code's, gave the d states 1 to 9 points more of the valence edge, in one made the lowest empty state another band's, and moved the d states' centre up by up to 0.4 eV and the anion's p down by up to 0.6 in the five where those were compared, while another choice of orbitals often changes a share by 10 to 60% of itself."}, "notes": ["Our DFT code projects the states on free atoms' orbitals, made orthogonal by Löwdin's method, and our own script averages over energy, so counts and shares are approximate.", "A shell's centre is the mean energy of the middle 80% of its filled states, over all its element's atoms, and its marks are the means around their 10% and 90% points. Its count includes its share of the bonds, so a formally empty shell has one too.", "Energies are from the valence-band top, and states are counted down to −12 eV, or −17 for Cl 3p. A shell may have gaps between its marks, so its centre is a mean and needn't be a level. Weight in a distant band can pull a mark far out, and the centre too.", "The U lowers the filled states of the shell that it acts on and raises the empty ones, so these figures depend on its size.", "The shares of the highest filled and the lowest empty state are means over any states that are degenerate with them. Those within 0.3 eV can differ, since a flatter band nearby can outweigh that state.", "The rest of the states lies in shells that aren't named, such as most elements' outer s, or in no orbital, as between the atoms. Most metals' empty p shells aren't projected on, so their neighbours' counts and shares take in part of that weight.", "The remaining notes are on the crystal's structure and ground state.", "In our tests on five chlorides and bromides, the gap in r²SCAN with a U was up to 1.5 eV too narrow.", "r²SCAN+U can choose the wrong magnetic order, or give one to a crystal that really has none."], "caution": "The crystal's structure or ground state is in some doubt; see the notes after the results.", "structure": {"cell": {"a": 6.445, "b": 10.575, "c": 12.248, "beta": 91.97}, "sites": [["Na", "4a", 0, 0, 0], ["Co", "4e", 0, 0.3188, 0.25], ["Mn", "4e", 0, 0.6614, 0.25], ["Cl", "8f", 0.1352, 0.4998, 0.8607], ["Cl", "8f", 0.1731, 0.1869, 0.8564], ["Cl", "8f", 0.1758, 0.1732, 0.3672]], "relaxed_in": "r²SCAN+U (U = 2.3 eV on Co and 1.7 eV on Mn)", "starting_structure": "a calculated one from the Alexandria database"}, "values": {"filled_shells": {"Co 3d": {"electrons_per_atom": 7.2, "centre_eV": -3.02, "lower_mark_eV": -4.9, "upper_mark_eV": -0.6}, "Mn 3d": {"electrons_per_atom": 5.0, "centre_eV": -3.77, "lower_mark_eV": -4.8, "upper_mark_eV": -1.5}, "Cl 3p": {"electrons_per_atom": 5.6, "centre_eV": -2.12, "lower_mark_eV": -4.1, "upper_mark_eV": -0.6}}, "shares_within_0.3_eV_of_the_valence_band_top_percent": {"Cl 3p": 74, "Mn 3d": 16, "Co 3d": 9, "the rest": 1}, "shares_within_0.3_eV_of_the_conduction_band_bottom_percent": {"Cl 3p": 59, "Mn 3d": 38, "Co 3d": 1, "the rest": 3}, "shares_of_the_highest_filled_state_percent": {"Cl 3p": 73, "Mn 3d": 21, "Co 3d": 5, "the rest": 1}, "shares_of_the_lowest_empty_state_percent": {"Cl 3p": 57, "Mn 3d": 39, "the rest": 3}, "other_spins_edge_below_the_valence_band_top_eV": 0.27, "other_spins_edge_above_the_conduction_band_bottom_eV": 2.29, "top_and_bottom_have_opposite_spins": false}, "ground_state": {"method": "r²SCAN+U", "program": "our DFT code", "energy_above_hull_meV_per_atom": 12, "magnetic_order": "ferrimagnetic", "kind_of_order_is_decided_in_this_method": false}, "notes_on_the_results": {"notes": ["The remaining notes are on the crystal's structure and ground state.", "The crystal's relaxation began in space group P-31c with 18 atoms in the primitive cell, and didn't keep that symmetry.", "The magnetic order is undecided, since the lowest states are too close to rank with confidence.", "The electrons with a U may settle in several states, and this is the lowest that a search found in this cell."]}, "run_times": {"this_property": ["Our DFT code, r²SCAN+U single point with density of states (36 atoms, 45 k-points, 270-point k-mesh for the density of states, spin-polarised): 15 min on 16 vCPUs (Intel Xeon)."]}}